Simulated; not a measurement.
{"formula": "Ti2WO6", "space_group": "C2/m", "property": "relaxed structure and formation energy", "method": {"name": "r²SCAN+U (U = 1.4 eV on Ti and 3 eV on W)", "program": "dft", "known_error": "On oxides and halides with a U in our tests, it missed measured formation enthalpies by 0.03 eV per atom and volumes by 1% on average."}, "notes": ["A learned potential took the relaxation's first steps, and DFT finished it. No distortion of lower symmetry was looked for, except any that an order of spins or orbitals brings, so the crystal may be unstable against one.", "The values with spin–orbit coupling rest on a further run, with no atom moved and the spins started along c. All the others leave it out.", "The hull is built from a list of measured and predicted phases of these elements, in the same method. Most of those were relaxed by a learned potential and then loosely by DFT, which in a few left the potential's cell as it was.", "The energies of the metals with a U, and of O₂, F₂ and Cl₂, each have a shift that is fitted to measured formation enthalpies.", "A label such as O1 counts that element's sites, in the structure's order.", "The formation energy is relative to Ti's fitted energy, W's fitted energy and O₂'s fitted energy.", "Our list of phases has no other structure of this formula, so none was compared.", "The formation energy isn't corrected for spin–orbit coupling.", "The gap in r²SCAN+U may be too narrow, but a U on Mo or W can also open a gap in a crystal that is really a metal.", "The magnetic orders were compared without spin–orbit coupling, which is strong on W, and can change which is lowest.", "r²SCAN+U can choose the wrong magnetic order, or give one to a crystal that really has none.", "With a U, an order of the d orbitals can distort a crystal far more than it really does."], "caution": "Some of these results are doubtful; see the notes after them.", "structure": {"cell": {"a": 5.029, "b": 8.639, "c": 4.423, "beta": 90.74}, "sites": [["Ti", "4g", 0, 0.3354, 0], ["W", "2c", 0, 0, 0.5], ["O", "4i", 0.3442, 0, 0.2352], ["O", "8j", 0.166, 0.1675, 0.7626]], "relaxed_in": "r²SCAN+U (U = 1.4 eV on Ti and 3 eV on W)", "before_relaxation": {"source": "a calculated one from the Alexandria database", "space_group": "P-31m", "cell": {"a": 5.041, "c": 4.546}, "sites": [["Ti", "2c", "1/3", "2/3", 0], ["W", "1b", 0, 0, 0.5], ["O", "6k", 0.3395, 0, 0.233]]}}, "values": {"formation_energy_eV_per_atom": -2.808, "energy_above_hull_meV_per_atom": 56, "band_gap_eV": 0.43, "gap_is_direct": true, "least_direct_gap_eV": 0.43, "density_g_per_cm3": 6.49, "volume_Å3_per_atom": 10.68, "magnetic_order": "ferromagnetic", "kind_of_order_is_decided_in_this_method": true, "net_moment_μB_per_formula_unit": 2.0, "band_gap_with_spin_orbit_eV": 0.55, "dimensions_of_bonding": 3, "is_polar": false, "nearest_neighbours_Å": {"Ti–O": 1.93, "W–O": 2.03}, "neighbours": {"Ti": "6 O (2 at 1.93, 2 at 1.97 and 2 at 1.98 Å) [TiO₆ octahedron, angles 85 to 94°]", "W": "6 O (4 at 2.03 and 2 at 2.10 Å) [WO₆ octahedron]", "O1": "2 Ti at 1.93 Å and 1 W at 2.10 Å", "O2": "2 Ti at 1.97 and 1.98 Å and 1 W at 2.03 Å"}, "shortest_distances_of_other_pairs_Å": {"Ti–Ti": 2.84, "Ti–W": 3.62}, "lowest_mixture_of_other_formulas": [{"formula": "TiO2", "space_group": "I4_1/amd", "share_of_atoms": 0.667, "formation_energy_eV_per_atom": -3.301, "structure_is_from": "the Materials Project"}, {"formula": "WO2", "space_group": "P4_2/mnm", "share_of_atoms": 0.333, "formation_energy_eV_per_atom": -1.988, "structure_is_from": "the Materials Project"}], "energy_above_that_mixture_meV_per_atom": 56}, "notes_on_the_results": {"notes": ["One compound that might be among its lowest competing phases, W₈O₂₁ (from the Materials Project, space group Pbam, with 116 atoms in its primitive cell), went uncalculated, so the energy above the hull may be too low.", "The crystal's structure is within 0.1 Å of space group P-31m.", "The crystal's relaxation began in space group P-31m with 9 atoms in the primitive cell, and didn't keep that symmetry.", "The TiO₂ in the mixture lies 8 meV per atom below its usual form, which is in space group P4_2/mnm (COD 9001681).", "The gap depends on the magnetic order: on the k-points of the final runs in r²SCAN+U, an order with opposed spins at +1.7 meV per W has a gap about 0.5 eV wider than the given order's.", "Occupations of the d shells' natural orbitals, out of 1 for each spin, with U = 1.4 eV on Ti and 3 eV on W: Ti, majority 0.31, 0.30, 0.20, 0.18, 0.17 and minority 0.29, 0.28, 0.15 × 3; W, majority 0.95, 0.94, 0.34, 0.30, 0.25 and minority 0.31, 0.29, 0.18, 0.13 × 2.", "The electrons with a U may settle in several states, and this is the lowest that a search found in this cell. The orbitals with a U have less symmetry than the starting structure, and the atoms were free to follow.", "The band gap is direct, at the zone-boundary point k = (0, 1, 0). Both edges of the gap belong to the majority spin. Here k is in the reciprocal axes of the conventional cell."]}, "run_times": {"relaxation_and_ground_state": ["The learned potential PET-MAD, first guess at the structure, which DFT may not use (9 atoms): 20 s on 4 vCPUs (Intel Xeon).", "r²SCAN+U single point, 11 runs (9 atoms): from 12 s (216 k-points, light settings) to 93 s (5×5×5 k-mesh, spin-polarised) on 4 vCPUs, summing to 7.0 min.", "r²SCAN+U single point, 14 runs: from 12 s (9 atoms, 216 k-points, spin-polarised, light settings) to 2.3 min (36 atoms, 63 k-points, spin-polarised, light settings) on 16 vCPUs, summing to 8.4 min.", "r²SCAN+U search for the lowest filling of the orbitals, 3 runs (9 atoms, 36 k-points, spin-polarised, light settings): 14 s to 2.5 min each on 4 vCPUs (AMD EPYC), summing to 3.8 min.", "r²SCAN+U relaxation, with its SCF unconverged, 2 runs (9 atoms): 35 s (216 k-points, 1 step) and 3.5 min (576 k-points, spin-polarised, 2 steps) on 16 vCPUs (AMD EPYC).", "r²SCAN+U relaxation, 9 runs: from 11 s (9 atoms, 448 k-points, 2 steps) to 13 min (9 atoms, 576 k-points, spin-polarised, 10 steps) on 16 vCPUs (AMD EPYC), summing to 30 min.", "r²SCAN+U single point with band energies, 3 runs (9 atoms, 448 k-points, spin-polarised): from 17 s (bands at 15 k-points) to 30 s (bands at 643 k-points) on 16 vCPUs (AMD EPYC), summing to 67 s.", "r²SCAN+U+SOC single point with band energies, 2 runs (9 atoms, 140 k-points): 46 s (bands at 17 k-points) and 70 s (with a search for the band edges over many further k-points) on 16 vCPUs (AMD EPYC).", "Together these used 13 vCPU-hours."]}}